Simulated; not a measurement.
{"formula": "SrIn2P2", "space_group": "P6_3/mmc", "property": "relaxed structure and formation energy", "method": {"name": "r²SCAN+rVV10", "program": "dft", "known_error": "On compounds with a large volume per atom in our tests, it missed measured formation enthalpies by 0.06 eV per atom and volumes by 1.7% on average. Its competing phases and elements may have used any of our builds. Put on one zero, their energies agreed within 0.13 meV per atom in nine of ten, but about one magnetic run in fifty ended in another state."}, "notes": ["A learned potential took the relaxation's first steps, and DFT finished it. No distortion of lower symmetry was looked for, except any that an order of spins or orbitals brings, so the crystal may be unstable against one.", "The hull is built from a list of measured and predicted phases of these elements, in the same method. Most of those were relaxed by a learned potential and then loosely by DFT, which in a few left the potential's cell as it was.", "The formation energy is relative to fcc Sr (ferromagnetic in r²SCAN+rVV10, unlike the real metal; the moments lower that metal by about 8 meV per Sr atom), fcc In and black P (measured enthalpies usually start from red P or else from white P, which lies higher)."], "caution": "Some of these results are doubtful; see the notes after them.", "values": {"formation_energy_eV_per_atom": -0.781, "energy_above_hull_meV_per_atom": 0, "cohesive_energy_eV_per_atom": 3.65, "band_gap_eV": 0.79, "gap_is_direct": true, "least_direct_gap_eV": 0.79, "density_g_per_cm3": 4.83, "volume_Å3_per_atom": 26.06, "magnetic_order": "none", "dimensions_of_bonding": 3, "is_polar": false, "nearest_neighbours_Å": {"In–P": 2.63, "Sr–P": 3.06}, "neighbours": {"Sr": "6 P at 3.06 Å [SrP₆ octahedron, angles 84 to 96°]", "In": "3 P at 2.63 Å and 1 In at 2.78 Å [InP₃, with angles of 103°]", "P": "3 In at 2.63 Å and 3 Sr at 3.06 Å"}, "shortest_distances_of_other_pairs_Å": {"Sr–In": 3.88}, "lowest_mixture_of_other_formulas": [{"formula": "Sr3In2P4", "space_group": "Pnnm", "share_of_atoms": 0.6, "formation_energy_eV_per_atom": -1.025, "structure_is_from": "the Materials Project"}, {"formula": "InP", "space_group": "F-43m", "share_of_atoms": 0.267, "formation_energy_eV_per_atom": -0.353, "structure_is_from": "the Materials Project"}, {"formula": "In", "share_of_atoms": 0.133}], "energy_above_that_mixture_meV_per_atom": -72}, "measured": ["Measured at 90 K: a = 4.095 Å and c = 17.812 Å (Rauscher et al., Acta Crystallographica C, 2009; COD 2017324). The relaxed volume is 0.7% larger. In the measured cell, the relaxed fractional coordinates put every atom within 0.01 Å of its measured place.", "Measured: volume 25.86 Å³/atom (90 K, diffraction)."], "structure": {"cell": {"a": 4.105, "c": 17.855}, "sites": [["Sr", "2a", 0, 0, 0], ["In", "4f", "1/3", "2/3", 0.1722], ["P", "4f", "1/3", "2/3", 0.6087]], "relaxed_in": "r²SCAN+rVV10", "before_relaxation": {"source": "a measured one from the Crystallography Open Database", "space_group": "P6_3/mmc", "cell": {"a": 4.095, "c": 17.812}, "sites": [["Sr", "2a", 0, 0, 0], ["In", "4f", "1/3", "2/3", 0.1725], ["P", "4f", "1/3", "2/3", 0.6088]]}}, "notes_on_the_results": {"notes": ["Through its 6 P, Sr shares edges with 6 Sr and 6 In, and corners with 6 In. Through its 3 P, In shares edges with 3 Sr, and corners with 3 Sr and 6 In (In–P–In 103°).", "Learned potentials relaxed some other structures of this formula and put them higher, and DFT didn't calculate them, so one may still be lower. The nearest is in space group P2_1/m, and is estimated to lie about 50 meV per atom higher.", "The relaxed crystal is itself among the listed phases, one from the Materials Project, and the Materials Project or the COD lists a sample in its space group.", "No moments survive from a start with parallel spins.", "The band gap is direct, at Γ.", "At its size, the gap in r²SCAN+rVV10 is typically 20 to 40% too narrow, by our tests, and can be under half the real one."]}, "run_times": {"relaxation_and_ground_state": ["r²SCAN+rVV10 single point, 2 runs (10 atoms): 10 s (243 k-points) and 14 s (72 k-points, spin-polarised) on 4 vCPUs (AMD EPYC).", "r²SCAN+rVV10 relaxation (10 atoms, 98 k-points, 6 steps): 20 s on 4 vCPUs (AMD EPYC).", "r²SCAN+rVV10 single point with band energies (10 atoms, 128 k-points, bands at 66 k-points): 8 s on 16 vCPUs (AMD EPYC).", "r²SCAN+rVV10 single point with band energies (10 atoms, 128 k-points, bands at 19 k-points): 10 s on 4 vCPUs (AMD EPYC).", "Together these used 5.7 vCPU-minutes."]}}